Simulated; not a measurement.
{"material": "amorphous Ta₇₆La₁₆Ti₈ oxide", "family": "optical oxide films and glasses", "design": {"base": "Ta", "second": "La", "second_percent": 16, "third": "Ti", "third_percent": 8, "fourth": null, "fourth_percent": 0}, "nominal_atomic_percent": {"La": 4.85, "O": 69.7, "Ta": 23.03, "Ti": 2.42}, "method": "One cell of this glass, which learned potentials quenched from the melt and DFT then relaxed. One cell's values scatter about the glass's. Springs kept the hot anions from pairing. So fast a quench leaves more disorder than a real glass has, and the composition may really crystallise or unmix. VASP then calculated the cells in r²SCAN+rVV10 at one k-point, without spin. A cell counts as relaxed if no force is over 0.15 eV/Å. A learned potential proposes how the ions follow a strain or a field, and directions in which it slides are pinned. That can leave one cell's modulus a fifth too high. The moduli are Voigt's averages, an upper bound. Neighbours are counted within 1.32 times the cation's usual distance to its three nearest anions, and their means are over the cations. The mean bond length averages each kind of bond's median. The formation energy is from the elements' crystals and molecules, whose runs had their own cutoff and k-meshes, with no correction. The electrons' responses are plain r²SCAN's. The spectrum is of independent electrons on a finer mesh, with the empty bands raised by HSE06's shift. Tauc's line is fitted where α is 30,000 to 200,000 per cm, and no gap is given where it ends well below the cells' lowest transitions. The index is at 633 nm, from ε∞ in a finite field, with that spectrum's dispersion.", "check_against_measurements": {"summary": "Against measurements on dense films and bulk glasses of oxides and oxynitrides, this method's mean error, and its root-mean-square error in a change, were: density 1% low and 5% (45 cases); Young's modulus 18% low and 21% (29 cases); index 1% high and 3% (34 cases); dielectric constant κ 3% low and 37% (76 cases); Tauc gap 13% low and 23% (31 cases, and 1 with no value). Over amorphous materials of all sorts, they were 1% high and 2% for 50 bond lengths, and 1% high and 13% for 53 coordination numbers. No formation energy or thermal conductivity was compared.", "properties": {"density": {"bar": "met", "least_change_taken_as_resolved": "12%"}, "Young's modulus": {"bar": "missed, with an error in a change of 21% (23% among films), against a bar of 11% and 64% for predicting no change", "least_change_taken_as_resolved": "26%"}, "refractive index": {"bar": "missed, with an error in a change of 4.1% among films, against a bar of 3.5% and 19% for predicting no change", "least_change_taken_as_resolved": "7%"}, "dielectric constant κ": {"bar": "missed, with an error in a change of 37% (45% among films), against a bar of 15% and 90% for predicting no change", "least_change_taken_as_resolved": "57%"}, "Tauc gap": {"bar": "missed, with an error in a change of 23%, against a bar of 9% and 39% for predicting no change", "least_change_taken_as_resolved": "26%"}, "mean bond length": {"bar": "missed, with an error in a change of 2.7% among films, against a bar of 2% and 22% for predicting no change", "least_change_taken_as_resolved": "4%"}, "mean coordination number": {"bar": "missed, with an error in a change of 13% (15% among films), against a bar of 10% and 69% for predicting no change", "least_change_taken_as_resolved": "17%"}}}, "atoms_in_the_cell": {"La": 5, "O": 69, "Ta": 23, "Ti": 2}, "density_g_per_cm3": 7.072, "youngs_modulus_gpa": 88.202, "mean_coordination": 5.8, "mean_bond_length_angstrom": 2.064, "formation_energy_ev_per_atom": -3.18, "bulk_modulus_gpa": 74.456, "shear_modulus_gpa": 33.857, "failures": [], "structure_from_the_learned_potential": {"cubic_cell_side_angstrom": 11.259, "positions_angstrom": {"La": [[10.513, 1.391, 2.404], [4.499, 7.76, 2.827], [2.787, 10.5, 0.104], [7.482, 0.101, 5.453], [1.86, 4.865, 3.321]], "O": [[0.156, 2.529, 9.478], [8.158, 8.649, 11.065], [0.427, 0.993, 4.337], [4.463, 5.532, 2.384], [8.734, 0.799, 0.736], [1.482, 8.861, 1.363], [6.801, 5.231, 0.568], [9.221, 6.298, 0.864], [2.092, 4.041, 10.419], [4.912, 3.447, 6.678], [8.692, 9.27, 4.669], [5.848, 0.726, 3.517], [7.028, 2.438, 6.008], [9.512, 3.895, 2.581], [2.93, 1.701, 10.809], [4.863, 8.294, 8.017], [11.004, 4.855, 4.613], [9.861, 8.75, 2.085], [0.385, 3.315, 1.25], [6.851, 7.691, 1.698], [7.084, 4.815, 3.497], [6.487, 10.025, 9.77], [2.597, 2.705, 2.601], [8.155, 4.718, 5.682], [7.267, 4.126, 8.06], [8.46, 6.251, 9.404], [0.973, 10.089, 9.442], [2.793, 3.735, 5.048], [7.38, 1.852, 9.399], [9.642, 10.584, 6.696], [2.006, 8.455, 7.298], [9.29, 7.018, 6.58], [0.954, 6.268, 8.497], [11.005, 5.042, 10.433], [6.342, 9.514, 6.488], [9.083, 6.744, 3.579], [2.225, 6.109, 5.911], [11.212, 7.835, 10.574], [2.8, 7.908, 9.969], [0.102, 8.214, 5.26], [5.976, 0.6, 7.481], [0.34, 6.015, 1.7], [4.033, 5.825, 7.999], [10.687, 8.799, 7.963], [6.529, 7.862, 4.336], [4.69, 3.153, 0.998], [6.087, 0.133, 0.652], [5.144, 5.633, 5.461], [0.621, 0.698, 0.554], [4.69, 9.076, 0.83], [2.28, 7.287, 3.562], [5.96, 7.426, 10.335], [2.033, 9.92, 4.937], [4.342, 5.364, 10.561], [9.777, 0.42, 9.336], [10.12, 4.555, 7.784], [9.22, 3.296, 11.129], [7.389, 10.014, 2.232], [8.547, 0.887, 3.478], [3.854, 10.667, 9.117], [3.477, 0.162, 2.22], [1.946, 3.838, 7.681], [6.826, 6.666, 7.208], [0.934, 0.464, 7.183], [4.034, 8.163, 5.317], [5.197, 3.224, 3.777], [3.351, 1.118, 5.011], [7.013, 2.702, 1.815], [4.835, 2.842, 9.137]], "Ta": [[6.279, 2.509, 7.91], [1.151, 2.314, 11.04], [5.392, 10.187, 8.327], [4.333, 6.946, 9.426], [8.218, 8.392, 3.038], [10.182, 4.651, 0.791], [1.112, 8.12, 8.91], [7.694, 6.834, 11.033], [5.935, 4.386, 1.968], [6.472, 9.531, 0.45], [3.92, 3.519, 10.598], [8.409, 5.622, 7.605], [7.14, 0.891, 2.121], [0.017, 7.826, 1.152], [9.279, 5.0, 4.116], [3.908, 1.605, 3.242], [1.694, 0.355, 5.446], [6.193, 4.062, 5.152], [0.437, 4.452, 8.75], [3.261, 4.61, 6.571], [5.746, 7.731, 6.067], [10.887, 10.753, 8.206], [2.033, 7.912, 5.343]], "Ti": [[8.83, 1.64, 10.401], [9.875, 8.652, 6.113]]}}, "structure_relaxed_by_dft": {"cubic_cell_side_angstrom": 11.245, "positions_angstrom": {"La": [[10.415, 1.496, 2.357], [4.518, 7.726, 2.838], [2.754, 10.593, 0.154], [7.555, 0.137, 5.53], [1.912, 4.827, 3.294]], "O": [[0.22, 2.466, 9.201], [8.131, 8.654, 11.08], [0.42, 1.058, 4.254], [4.505, 5.49, 2.389], [8.63, 0.559, 0.812], [1.386, 8.941, 1.317], [6.864, 5.187, 0.567], [9.302, 6.324, 0.836], [1.957, 4.08, 10.267], [4.96, 3.457, 6.672], [8.696, 9.293, 4.679], [5.817, 0.695, 3.596], [7.077, 2.459, 6.065], [9.423, 3.939, 2.445], [2.758, 1.793, 10.821], [4.832, 8.307, 8.003], [10.954, 4.708, 4.487], [9.783, 8.764, 2.078], [0.624, 3.492, 1.346], [6.856, 7.63, 1.693], [7.127, 4.746, 3.468], [6.468, 10.01, 9.77], [2.736, 2.733, 2.607], [8.116, 4.78, 5.675], [7.257, 4.183, 8.087], [8.486, 6.268, 9.403], [0.999, 10.088, 9.442], [2.912, 3.7, 4.993], [7.423, 1.975, 9.479], [9.616, 10.607, 6.726], [2.007, 8.407, 7.253], [9.237, 7.095, 6.594], [0.964, 6.247, 8.553], [10.774, 4.855, 10.299], [6.298, 9.548, 6.471], [9.109, 6.749, 3.586], [2.219, 6.079, 5.832], [11.139, 7.857, 10.51], [2.806, 7.931, 9.951], [0.082, 8.166, 5.242], [6.027, 0.634, 7.556], [0.406, 6.043, 1.598], [4.054, 5.812, 7.979], [10.722, 8.831, 7.934], [6.547, 7.842, 4.354], [4.697, 3.177, 0.898], [5.977, 0.102, 0.689], [5.152, 5.636, 5.442], [0.572, 0.766, 0.555], [4.639, 9.0, 0.816], [2.276, 7.286, 3.497], [5.973, 7.372, 10.307], [1.964, 9.892, 4.86], [4.19, 5.393, 10.588], [9.716, 0.331, 9.43], [10.112, 4.605, 7.634], [9.856, 2.777, 0.1], [7.261, 9.953, 2.285], [8.502, 0.881, 3.497], [3.842, 10.71, 9.13], [3.448, 0.151, 2.33], [1.962, 3.835, 7.565], [6.803, 6.689, 7.226], [0.914, 0.446, 7.149], [4.014, 8.159, 5.296], [5.263, 3.191, 3.757], [3.319, 1.096, 5.132], [7.012, 2.624, 1.736], [4.796, 2.876, 9.128]], "Ta": [[6.302, 2.541, 7.971], [0.931, 2.404, 10.958], [5.366, 10.195, 8.327], [4.326, 6.926, 9.429], [8.169, 8.384, 3.079], [10.342, 4.698, 0.847], [1.138, 8.104, 8.891], [7.716, 6.819, 11.05], [5.933, 4.311, 1.932], [6.418, 9.492, 0.452], [3.796, 3.514, 10.547], [8.409, 5.65, 7.608], [7.065, 0.823, 2.16], [11.189, 7.875, 1.1], [9.211, 4.989, 4.069], [3.917, 1.584, 3.376], [1.624, 0.344, 5.4], [6.223, 4.054, 5.168], [0.44, 4.399, 8.626], [3.305, 4.631, 6.512], [5.719, 7.743, 6.092], [10.889, 10.765, 8.243], [2.014, 7.91, 5.29]], "Ti": [[8.812, 1.481, 10.523], [9.872, 8.683, 6.114]]}}, "run_times": ["melt and quench on the learned potential PET-MAD-S 1.6 (with VASP's single points, to correct its pressure), 6 runs (96 to 102 atoms): 5,693 to 10,340 s each on 4 vCPUs (AMD EPYC, Intel Xeon).", "r²SCAN+rVV10 relaxation in VASP, 6 runs (96 to 102 atoms): 1,183 to 7,700 s each on 16 vCPUs (AMD EPYC, Intel Xeon).", "r²SCAN response to a field in VASP, 4 runs (99 to 102 atoms): 2,013 to 5,810 s each on 16 vCPUs (AMD EPYC, Intel Xeon).", "r²SCAN+rVV10 force constants in VASP, 4 runs (99 to 102 atoms): 722 to 1,130 s each on 16 vCPUs (AMD EPYC, Intel Xeon).", "r²SCAN+rVV10 elastic constants in VASP, 6 runs (96 to 102 atoms): 1,374 to 4,269 s each on 16 vCPUs (AMD EPYC, Intel Xeon).", "HSE06 levels in VASP, 4 runs (99 to 102 atoms): 373 to 639 s each on 16 vCPUs (AMD EPYC).", "r²SCAN optical spectrum in VASP, 4 runs (99 to 102 atoms): 1,146 to 2,631 s each on 16 vCPUs (AMD EPYC, Intel Xeon).", "r²SCAN response to a field in VASP (again, by damped steps, as the Born charges had missed their sum rule) (102 atoms): 3,913 s on 16 vCPUs (Intel Xeon)."]}